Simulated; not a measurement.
{"formula": "Sc4SeS3", "space_group": "Cmmm", "property": "relaxed structure and formation energy", "method": {"name": "r²SCAN", "program": "dft", "known_error": "On compounds other than oxides and halides in our tests, it missed measured formation enthalpies by 0.06 eV per atom and volumes by 1.6% on average. Its competing phases and elements may have used any of our builds. Put on one zero, their energies agreed within 0.13 meV per atom in nine of ten, but about one magnetic run in fifty ended in another state."}, "notes": ["A learned potential took the relaxation's first steps, and DFT finished it. No distortion of lower symmetry was looked for, except any that an order of spins or orbitals brings, so the crystal may be unstable against one.", "The hull is built from a list of measured and predicted phases of these elements, in the same method. Most of those were relaxed by a learned potential and then loosely by DFT, which in a few left the potential's cell as it was.", "In our tests the cohesive energies of 22 transition metals missed by 0.4 eV per atom on average, and a compound carries its elements' errors in proportion.", "The states at the Fermi level are averaged over about 0.1 eV.", "A label such as Sc1 counts that element's sites, in the structure's order.", "The formation energy is relative to hcp Sc (ferromagnetic in r²SCAN, unlike the real metal; the moments lower that metal by about 40 meV per Sc atom), trigonal Se and orthorhombic S₈."], "values": {"formation_energy_eV_per_atom": -2.038, "energy_above_hull_meV_per_atom": 32, "cohesive_energy_eV_per_atom": 5.48, "band_gap_eV": 0.0, "states_at_fermi_level_per_eV_per_atom": 0.46, "unenhanced_sommerfeld_coefficient_mJ_per_K2_per_mol_of_atoms": 1.09, "density_g_per_cm3": 4.01, "volume_Å3_per_atom": 18.36, "magnetic_order": "none", "dimensions_of_bonding": 3, "is_polar": false, "nearest_neighbours_Å": {"Sc–S": 2.52, "Sc–Se": 2.76}, "neighbours": {"Sc1": "4 S (2 at 2.53 and 2 at 2.64 Å), 2 Se at 2.76 Å and 5 Sc (1 at 3.41 and 4 at 3.56 Å) [ScS₄Se₂ octahedron, angles 85 to 95°]", "Sc2": "5 S (1 at 2.52 and 4 at 2.64 Å), 1 Se at 2.76 Å and 4 Sc at 3.56 Å [ScS₅Se octahedron]", "Se": "6 Sc at 2.76 Å", "S1": "6 Sc (2 at 2.52 and 4 at 2.53 Å)", "S2": "6 Sc at 2.64 Å"}, "lowest_mixture_of_other_formulas": [{"formula": "ScS", "space_group": "P6_3/mmc", "share_of_atoms": 0.5, "formation_energy_eV_per_atom": -2.123, "structure_is_by_analogy": true}, {"formula": "Sc2SeS", "space_group": "P6_3/mmc", "share_of_atoms": 0.5, "formation_energy_eV_per_atom": -2.017, "structure_is_by_analogy": true}], "energy_above_that_mixture_meV_per_atom": 32}, "structure": {"cell": {"a": 7.48, "b": 10.549, "c": 3.724}, "sites": [["Sc", "4g", 0.2283, 0, 0], ["Sc", "4j", 0, 0.2384, 0.5], ["Se", "2c", 0.5, 0, 0.5], ["S", "2d", 0, 0, 0.5], ["S", "4e", 0.25, 0.25, 0]], "relaxed_in": "r²SCAN", "before_relaxation": {"source": "a calculated one from the Alexandria database", "space_group": "Cmmm", "cell": {"a": 7.513, "b": 10.585, "c": 3.72}, "sites": [["Sc", "4g", 0.2281, 0, 0], ["Sc", "4j", 0, 0.2385, 0.5], ["Se", "2c", 0.5, 0, 0.5], ["S", "2d", 0, 0, 0.5], ["S", "4e", 0.25, 0.25, 0]]}}, "notes_on_the_results": {"notes": ["Through its 2 Se and 4 S, Sc1 shares edges with 12 Sc, and corners with 6 Sc (Sc–S/Se–Sc 180°). Through its 1 Se and 5 S, Sc2 shares edges with 12 Sc, and corners with 6 Sc (Sc–S/Se–Sc 180°).", "Another structure of this formula, one built by analogy with a form of Y₄SeS₃, in space group P6_3/mmc, lies 21 meV per atom below the crystal. That structure has a formation energy of −2.059 eV per atom and 18.3 Å³ per atom, and is listed with 16 atoms in its primitive cell. On its own mesh of k-points, that structure's gap is zero in r²SCAN.", "The relaxed crystal is itself among the listed phases, one from Alexandria.", "No lower state came from starting with parallel or opposed spins."]}, "run_times": {"relaxation_and_ground_state": ["The learned potential PET-MAD, first guess at the structure, which DFT may not use (8 atoms): 12 s on 4 vCPUs (Intel Xeon).", "r²SCAN single point, 9 runs (8 atoms): from 6 s (240 k-points, light settings) to 19 s (240 k-points, spin-polarised, light settings) on 4 vCPUs (AMD EPYC), summing to 1.8 min.", "r²SCAN single point, 3 runs (16 atoms, spin-polarised, light settings): from 7 s (120 k-points) to 12 s (5×5×5 k-mesh) on 16 vCPUs (AMD EPYC), summing to 29 s.", "r²SCAN relaxation (8 atoms, 250 k-points, 5 steps): 7 s on 16 vCPUs (AMD EPYC).", "r²SCAN single point with band energies (8 atoms, 324 k-points, bands at 247 k-points): 8 s on 16 vCPUs (AMD EPYC).", "Together these used 20 vCPU-minutes."]}}